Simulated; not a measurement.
{"formula": "La3RhSi3", "space_group": "C2/m", "property": "electric field gradients and quadrupole couplings", "method": {"name": "r²SCAN", "program": "dft", "known_error": "These runs use the DFT code's usual PAW data, as the ground state did."}, "notes": ["The gradients are for atoms at rest. Vzz is the tensor's principal value of largest size. A coupling is the size of eQVzz/h, for the isotope's tabulated quadrupole moment Q (Stone, IAEA, INDC(NDS)-0833, 2021). A site's number counts its element's sites in the structure's order.", "The gradients are those of the magnetic state, whose order, uneven filling of the orbitals or slight distortion can give a site a gradient or an asymmetry that the structure's symmetry forbids. Where it makes a site's atoms differ, the largest is given. An NQR line leaves out the hyperfine field of that order, which would split it."], "caution": "Some of these results are doubtful; see the notes after them.", "values": {"sites": {"La1": {"Vzz_1e21_V_per_m2": -11.4, "asymmetry": 0.94, "Vzz_axis": "towards a neighbouring Si", "isotope": "139La", "quadrupole_coupling_size_MHz": 56.8, "highest_NQR_line_MHz": 11.0}, "La2": {"Vzz_1e21_V_per_m2": 4.28, "asymmetry": 0.44, "Vzz_axis": "at 53° to its shortest bond (to Si)", "isotope": "139La", "quadrupole_coupling_size_MHz": 21.3, "highest_NQR_line_MHz": 4.48}, "La3": {"Vzz_1e21_V_per_m2": -4.26, "asymmetry": 0.57, "Vzz_axis": "towards a neighbouring Si", "isotope": "139La", "quadrupole_coupling_size_MHz": 21.2, "highest_NQR_line_MHz": 4.39}, "Rh": {"Vzz_1e21_V_per_m2": 6.53, "asymmetry": 0.09}, "Si1": {"Vzz_1e21_V_per_m2": 3.63, "asymmetry": 0.04}, "Si2": {"Vzz_1e21_V_per_m2": -2.68, "asymmetry": 0.99}, "Si3": {"Vzz_1e21_V_per_m2": 3.09, "asymmetry": 0.06}}}, "structure": {"cell": {"a": 11.452, "b": 4.355, "c": 14.138, "beta": 108.87}, "sites": [["La", "4i", 0.0241, 0, 0.3881], ["La", "4i", 0.1111, 0, 0.9219], ["La", "4i", 0.2429, 0, 0.2276], ["Rh", "4i", 0.2621, 0, 0.6145], ["Si", "4i", 0.3168, 0, 0.459], ["Si", "4i", 0.4081, 0, 0.9256], ["Si", "4i", 0.4547, 0, 0.7666]], "relaxed_in": "r²SCAN", "starting_structure": "a calculated one from the Alexandria database"}, "ground_state": {"method": "r²SCAN", "program": "dft", "energy_above_hull_meV_per_atom": 55, "magnetic_order": "antiferromagnetic", "kind_of_order_is_decided_in_this_method": false}, "notes_on_the_results": {"notes": ["At Rh, Si1, Si2 and Si3, a coarser mesh of k-points may change the gradient by up to a quarter, or by 0.04 × 10²¹ V/m² where it is small.", "Where the asymmetry is near 1, Vzz's sign and axis say little.", "The remaining notes are on the crystal's structure and ground state.", "Another structure of this formula, one built by analogy in space group C2/m too but with its atoms arranged differently, lies 8 meV per atom below the crystal.", "The magnetic order is undecided, since the lowest states are too close to rank with confidence. DFT often gives a metal weak moments that the real one lacks, so this one's may not be real."]}, "run_times": {"this_property": ["r²SCAN single point with electric field gradients (28 atoms, 150 k-points, spin-polarised): 5.3 min on 16 vCPUs (Intel Xeon).", "r²SCAN single point with electric field gradients on a coarser k-mesh as a check (28 atoms, 80 k-points, spin-polarised): 3.0 min on 16 vCPUs (Intel Xeon).", "Together these used 2.2 vCPU-hours."]}}